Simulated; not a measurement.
{"formula": "CaAl2GeO6", "space_group": "R-3", "property": "effective masses", "method": {"name": "r²SCAN without spin–orbit coupling or phonons, as the bare bands' conductivity masses, averaged over each edge's carriers at 300 K", "program": "The DFT code and BoltzTraP2 26.3.1", "known_error": "We have no test on bands as narrow as its holes', whose masses depend strongly on the functional, and whose real carriers often hop as small polarons, while in our tests the electrons' masses of 12 semiconductors were 8% off HSE06's."}, "notes": ["A carrier's mass is the harmonic mean over directions.", "The distance to the next band is the least at one k-point, among the states within 0.1 eV of the edge.", "Coordinates of k are in the reciprocal axes of the conventional cell.", "The remaining notes are on the crystal's structure and ground state.", "The gap in r²SCAN is typically 20 to 30% too narrow, by our tests."], "values": {"electron_mass_mₑ": 0.47, "electron_masses_by_direction_mₑ": {"in the ab plane": 0.45, "along c": 0.52}, "electron_density_of_states_mass_mₑ": 0.47, "effective_density_of_conduction_states_at_300_K_per_cm3": 8e+18, "conduction_bottom_at": "Γ", "distance_to_the_next_conduction_band_eV": 1.91, "hole_mass_mₑ": 3.1, "hole_masses_by_direction_mₑ": {"in the ab plane": 3.8, "along c": 2.3}, "hole_density_of_states_mass_mₑ": 7.3, "effective_density_of_valence_states_at_300_K_per_cm3": 5e+20, "valence_top_at": "zone-boundary point k = (0.5, 0, 0.5)", "distance_to_the_next_valence_band_eV": 0.07}, "structure": {"cell": {"a": 4.883, "c": 16.606}, "sites": [["Ca", "3a", 0, 0, 0], ["Al", "6c", 0, 0, 0.177], ["Ge", "3b", 0, 0, 0.5], ["O", "18f", 0.0049, 0.3449, 0.7737]], "relaxed_in": "r²SCAN", "starting_structure": "a calculated one from the Open Quantum Materials Database"}, "ground_state": {"method": "r²SCAN", "program": "dft", "energy_above_hull_meV_per_atom": 75, "magnetic_order": "none"}, "run_times": {"this_property": ["r²SCAN single point with band energies, 2 runs (10 atoms, 81 k-points): 11 s (bands at 114 k-points) and 14 s (bands at 169 k-points) on 4 vCPUs (AMD EPYC).", "r²SCAN single point with band energies, 3 runs (10 atoms, 81 k-points): from 7 s to 12 s (both of those: bands at 320 k-points) on 16 vCPUs (AMD EPYC), summing to 28 s.", "BoltzTraP2, band interpolation and Boltzmann transport (10 atoms, 5 bands, 535 irreducible k-points): 10 s on 4 vCPUs (AMD EPYC).", "Together these used 9.8 vCPU-minutes."]}}